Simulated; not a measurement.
{"formula": "Ba3OsO6", "space_group": "P-1", "property": "band gap", "method": {"name": "HSE06, without phonons or spin–orbit coupling", "program": "dft", "known_error": "In our one test on a magnet of a 4d or 5d metal HSE06's gap was about 2 eV wider than the measured one, and in 44 magnetic insulators of 3d metals it missed by 0.7 eV on average."}, "notes": ["Whether the gap is direct is judged in the zone of the magnetic cell, which is twice as large as the crystal's primitive cell and folds its bands.", "HSE06 with spin–orbit coupling isn't set up here for magnets.", "Spin–orbit coupling, which is left out, may change this gap.", "The remaining notes are on the crystal's structure and ground state.", "Without a U, r²SCAN can turn an insulating oxide or halide with moments into a metal.", "The magnetic orders were compared without spin–orbit coupling, which is strong on Os, and can change which is lowest.", "r²SCAN can give a metal moments that are too large, or that the real one lacks, and can choose the wrong order."], "caution": "Some of these results are doubtful; see the notes after them.", "structure": {"cell": {"a": 5.993, "b": 6.099, "c": 6.275, "alpha": 118.33, "beta": 90.52, "gamma": 119.06}, "sites": [["Ba", "1a", 0, 0, 0], ["Ba", "2i", 0.2459, 0.4902, 0.727], ["Os", "1f", 0.5, 0, 0.5], ["O", "2i", 0.2211, 0.0027, 0.3549], ["O", "2i", 0.2542, 0.5619, 0.3346], ["O", "2i", 0.3832, 0.0629, 0.7933]], "relaxed_in": "r²SCAN", "starting_structure": "a calculated one, made by putting other elements into a structure from the Materials Project or the Crystallography Open Database and relaxing it with the learned potential PET-OMat"}, "values": {"band_gap_eV": 1.0, "gap_type": "indirect", "least_direct_gap_eV": 1.06, "band_gap_with_spin_orbit_eV": null}, "ground_state": {"method": "r²SCAN", "program": "dft", "energy_above_hull_meV_per_atom": 26, "band_gap_eV": 0.0, "band_gap_with_spin_orbit_eV": 0.0, "magnetic_order": "antiferromagnetic"}, "notes_on_the_results": {"notes": ["HSE06 can hold up moments and open a false gap in a compound of a 4d or 5d metal that is really a metal, as many ruthenates and molybdates are.", "The structure was relaxed as a metal's, since r²SCAN leaves it no gap.", "The remaining notes are on the crystal's structure and ground state.", "The crystal's relaxation began in space group C2/m with 10 atoms in the primitive cell, and didn't keep that symmetry.", "Spin–orbit coupling takes the ground state's density of states at the Fermi level from 0.25 to 0.04 per eV per atom."]}, "run_times": {"this_property": ["HSE06 single point with band energies, 2 runs (20 atoms, 60 k-points, bands at 7 k-points, spin-polarised): 1.7 to 2.1 min each on 32 vCPUs (Intel Xeon).", "PBEsol+U single point, 5 runs (20 atoms, 8 k-points, spin-polarised): 9 to 13 s each on 4 vCPUs (Intel Xeon), summing to 59 s.", "PBEsol+U search for the lowest filling of the orbitals (20 atoms, 8 k-points, spin-polarised, light settings): 93 s on 4 vCPUs (Intel Xeon).", "Together these used 2.2 vCPU-hours."]}}